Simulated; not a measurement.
{"formula": "YNi2PaO6", "space_group": "P2_1/c", "property": "altermagnetism and spin splitting", "method": {"name": "r²SCAN+U (U = 2.4 eV on Ni)", "program": "dft", "known_error": "Its classing of a given order agreed with a second analysis for all 137 antiferromagnets in our tests, so it is as sure as the calculated order and structure."}, "notes": ["The values leave out spin–orbit coupling.", "The remaining notes are on the crystal's structure and ground state.", "Few compounds of Pa have been made, so a missing competing phase is likelier than usual.", "In our tests on oxides of divalent Mn or Ni, the gap in r²SCAN with a U was mostly too narrow, by up to 1.8 eV.", "r²SCAN+U can choose the wrong magnetic order, or give one to a crystal that really has none."], "values": {"is_altermagnet": false, "largest_spin_moment_within_a_sphere_μB": 1.65, "best_other_order_less_best_altermagnet_meV_per_magnetic_atom": -8.3}, "structure": {"cell": {"a": 5.481, "b": 5.587, "c": 9.873, "beta": 123.13}, "sites": [["Y", "2a", 0, 0, 0], ["Ni", "4e", 0.2322, 0.0228, 0.7482], ["Pa", "2d", 0.5, 0, 0.5], ["O", "4e", 0.1051, 0.127, 0.2527], ["O", "4e", 0.2452, 0.6575, 0.0811], ["O", "4e", 0.4375, 0.1711, 0.0856]], "relaxed_in": "r²SCAN+U (U = 2.4 eV on Ni)", "starting_structure": "a calculated one from the Alexandria database"}, "ground_state": {"method": "r²SCAN+U", "program": "dft", "energy_above_hull_meV_per_atom": 267, "magnetic_order": "antiferromagnetic"}, "notes_on_the_results": {"notes": ["In the calculated order, spins are parallel out to 4.04 Å, and opposed in all of the Ni–Ni pairs at 4.11 Å and in all at 4.18 Å. The real crystal's pattern can be another.", "It isn't an altermagnet, since an inversion takes one spin's atoms to the other's, which makes the two spins' bands the same at every k-point. Of the orders that were searched, the best altermagnet lies 8.3 meV per Ni higher. That compares the best order of each sort on the structure and k-points of the search's rougher runs, and so leaves out what each gains by relaxing."]}}